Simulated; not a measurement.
{"formula": "RbBe2PuF8", "space_group": "R32", "property": "magnetic ground state among collinear orders", "method": {"name": "r²SCAN", "program": "dft", "known_error": "On compounds of Ce, Yb and the actinides in our tests, it told rightly whether a magnet has a net moment or is an antiferromagnet in 29 of 41, and gave moments to 30 of 43 that have no magnetic order."}, "notes": ["The moments are spins alone, and a site's is that within a sphere whose radius is about 0.4 of its atom's shortest bond.", "The values with spin–orbit coupling rest on a further run, with no atom moved and the spins started along c. All the others leave it out. A small change in an actinide's spin doesn't show that the coupling matters little.", "A partly filled 5f shell has several states in r²SCAN, and a calculation can end in one that is up to 0.1 eV per atom above the lowest, with another gap and another ranking of the magnetic orders.", "The moments on plutonium are the spins alone, without the orbital moment, which opposes the spin and is usually as large or larger. The real moments on plutonium, and their order, may be quite different, or they may vanish. With five 5f electrons plutonium's real moment is about 1 μB at most, and with six it is zero, so a larger spin here doesn't mean a larger real moment.", "r²SCAN puts the filled 5f levels of plutonium too high and the empty ones too low, so the real gap may be much wider than r²SCAN's, as it was by 1.5 to 2 eV in our tests of three dioxides.", "With spin–orbit coupling a gap in r²SCAN is usually too narrow, so it needn't be nearer the real one than the gap without."], "caution": "Some of these results are doubtful; see the notes after them.", "values": {"magnetic_order": "ferromagnetic", "kind_of_order_is_decided_in_this_method": false, "net_moment_μB_per_formula_unit": 5.0, "magnetisation_T": 0.32, "site_moments_μB": {"Pu": 4.4}, "with_spin_orbit": {"sizes_of_spin_moments_μB": {"Pu": 4.26}, "net_spin_moment_μB_per_formula_unit": 4.88}, "without_it_on_the_same_k_points": {"sizes_of_spin_moments_μB": {"Pu": 4.4}, "net_spin_moment_μB_per_formula_unit": 5.0}, "list_of_orders": [{"order": "spins opposed in none of the Pu–Pu pairs at 5.00 Å and all at 8.85 Å", "energy_meV_per_magnetic_atom": 0.0}, {"order": "parallel spins", "energy_meV_per_magnetic_atom": 0}, {"order": "spins opposed in 2/3 of the Pu–Pu pairs at 5.00 Å and 1/3 at 8.85 Å", "energy_meV_per_magnetic_atom": 0.4}, {"order": "spins opposed in 2/3 of the Pu–Pu pairs at 5.00 Å and 2/3 at 8.85 Å", "energy_meV_per_magnetic_atom": 0.4}]}, "structure": {"cell": {"a": 4.995, "c": 25.093}, "sites": [["Rb", "3a", 0, 0, 0], ["Be", "6c", 0, 0, 0.2499], ["Pu", "3b", 0, 0, 0.5], ["F", "6c", 0, 0, 0.3085], ["F", "18f", 0.0009, 0.2903, 0.2249]], "relaxed_in": "r²SCAN", "starting_structure": "a calculated one from the Alexandria database"}, "ground_state": {"method": "r²SCAN", "program": "dft", "energy_above_hull_meV_per_atom": 78}, "notes_on_the_results": {"notes": ["By their coarse meshes of k-points, the list's energies can be several meV off.", "The lowest orders that were compared lie within 1 meV per magnetic atom of each other, so in this method the crystal would order only below about 10 K, if at all, unless other pairs of spins couple more strongly.", "The magnetic order is undecided, since the lowest states are too close to rank with confidence. One of them has opposed spins and no net moment, and the values are for another.", "This is the lowest state found from four collinear starts. The list's distances and energies, per Pu, are from rougher runs with fewer k-points, on the structure relaxed from parallel spins. With the full k-points, and relaxed only where that promised a gain, the best other state lies within 0.1 meV per Pu of it.", "A run with spin–orbit coupling can settle in several states, so it was started both afresh and from the saved density of a run without the coupling. The start from the density gives the values with the coupling, since it ended 159 meV per Pu atom below the fresh start, which had a gap of 0.54 eV. These starts can't rule out a still lower state. Each run that read the density was on the DFT code, and its time includes a repeat of the run that saved it."]}}